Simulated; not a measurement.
{"formula": "Mn4Al11", "space_group": "P-1", "property": "vacancy", "of": {"defect": "Al vacancy", "site": ["Al", "2i", 0.0659, 0.8441, 0.318], "charge": 0}, "method": {"name": "r²SCAN supercell, relaxed in a fixed cell", "program": "dft", "known_error": "In 25 pure metals the vacancy's energy was 0.3 eV from the measured one on average and up to 1.1 eV off; no alloy or metallic compound was checked, and of magnetic compounds only two oxides, whose O vacancies were 0.3 and 0.9 eV too high."}, "notes": ["It is in a ferrimagnetic supercell of 60 atoms that repeats every 10.2 Å.", "In the compound the chemical potential of Al is at most its element's, and wherever it is lower, the vacancy costs less by as much.", "An element's sites are numbered in the order in which the structure lists them.", "The remaining notes are on the crystal's structure and ground state.", "r²SCAN can give a metal moments that are too large, or that the real one lacks, and can choose the wrong order."], "structure": {"cell": {"a": 5.006, "b": 5.099, "c": 8.804, "alpha": 74.72, "beta": 87.98, "gamma": 79.9}, "sites": [["Mn", "2i", 0.3235, 0.8635, 0.5969], ["Mn", "2i", 0.3373, 0.6107, 0.1287], ["Al", "1a", 0, 0, 0], ["Al", "2i", 0.0659, 0.8441, 0.318], ["Al", "2i", 0.154, 0.5411, 0.8735], ["Al", "2i", 0.1602, 0.3003, 0.3778], ["Al", "2i", 0.4142, 0.3419, 0.6313], ["Al", "2i", 0.4763, 0.1054, 0.1274]], "relaxed_in": "r²SCAN", "starting_structure": "a measured one from the Crystallography Open Database"}, "values": {"formation_energy_with_its_atom_put_in_its_element_eV": 1.07, "the_same_with_no_atom_moved_eV": 1.64, "element_as": "fcc Al (space group Fm-3m)", "change_of_net_moment_muB": -1.5}, "ground_state": {"method": "r²SCAN", "program": "dft", "energy_above_hull_meV_per_atom": 9, "magnetic_order": "ferrimagnetic"}, "notes_on_the_results": {"notes": ["Of the sites that DFT relaxed, the cheapest is Al2.", "Relaxing moves the nearest atoms: 3 Mn by 0.01 to 0.19 Å outwards; 7 Al by between 0.39 Å inwards and 0.05 Å outwards. The distances that shorten by 0.4 Å or more, to under 3.6 Å, are 1 Al–Al from 3.60 to 3.06 Å, 1 Al–Al from 3.96 to 3.44 Å and 1 Al–Al from 4.17 to 3.58 Å.", "A learned potential (PET-OMat) gave DFT its first guesses, and found no other low minimum by pushing the atoms around this vacancy. From the undistorted crystal, DFT reached the same energy. Also relaxed: Al1, 0.21 eV higher (its largest move is Al's 0.54 Å); Al4, 0.38 eV higher (its largest move is Al's 0.34 Å); Al5 from its first guess, 0.44 eV higher (its largest move is Al's 0.54 Å and its shortest new contact is Al–Al at 2.93 Å); Al5 from a pushed guess, 0.77 eV higher. Further sites were relaxed only with that potential, which puts Al3 and Al6 higher, though it can misrank them."]}, "run_times": {"this_property": ["The learned potential PET-OMat, relaxations of a supercell with a vacancy (59 atoms, 6 defect positions): 39 s on 16 vCPUs (Intel Xeon).", "r²SCAN relaxation in a fixed cell, 6 runs (59 atoms, 3×3×3 k-mesh, spin-polarised): from 45 s (5 steps) to 3.4 min (6 steps) on 16 vCPUs, summing to 13 min.", "r²SCAN relaxation in a fixed cell, 4 runs (3×3×3 k-mesh, spin-polarised): from 6 s (59 atoms, 5 steps) to 7 s (59 atoms, 6 steps) on one H100 GPU, summing to 26 s.", "r²SCAN single point, 3 runs (spin-polarised): from 92 s (59 atoms, 3×3×3 k-mesh) to 5.2 min (59 atoms, 180 k-points) on 16 vCPUs, summing to 8.8 min.", "r²SCAN single point, 4 runs (spin-polarised): from 21 s (15 atoms, 108 k-points) to 4.0 min (59 atoms, 3×3×3 k-mesh) on 4 vCPUs, summing to 9.4 min.", "Together these used 6.5 vCPU-hours and 26 s of an H100.", "Its runs, timed or not, include those on the perfect crystal, but not any shared ones behind its element's energy."]}}